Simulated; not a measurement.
{"material": "amorphous Hf₅₉La₄₁ oxynitride with 29% N", "family": "amorphous high-κ oxides", "design": {"base": "Hf", "second": "La", "second_percent": 41, "third": null, "third_percent": 0, "fourth": null, "fourth_percent": 0, "nitrogen": 29}, "nominal_atomic_percent": {"Hf": 22.98, "La": 15.97, "N": 17.71, "O": 43.35}, "method": "The learned potential PET-MAD-S 1.6 cooled 6 melts of about 101 atoms (starting temperature 4400 to 4500 K) at 97 to 99 K/ps, with its pressure corrected to DFT's, to 45% of their starting temperature, and then to 300 K in a few ps. r²SCAN+rVV10 then relaxed each glass's atoms and volume at 0 K. Springs kept the hot anions from pairing. So fast a quench leaves more disorder than a real glass has, and the composition may really crystallise or unmix. VASP then calculated the cells in r²SCAN+rVV10 at one k-point, without spin. A cell counts as relaxed if no force is over 0.15 eV/Å. A learned potential proposes how the ions follow a strain or a field, and directions in which it slides are pinned. That can leave one cell's modulus a fifth too high. The moduli are Voigt's averages, an upper bound. Neighbours are counted within 1.32 times the cation's usual distance to its three nearest anions, and their means are over the cations. The mean bond length averages each kind of bond's median. The formation energy is from the elements' crystals and molecules, whose runs had their own cutoff and k-meshes, with no correction. The electrons' responses are plain r²SCAN's. The spectrum is of independent electrons on a finer mesh, with the empty bands raised by HSE06's shift. Tauc's line is fitted where α is 30,000 to 200,000 per cm, and no gap is given where it ends well below the cells' lowest transitions. The index is at 633 nm, from ε∞ in a finite field, with that spectrum's dispersion.", "check_against_measurements": {"summary": "Against measurements on dense films and bulk glasses of oxides and oxynitrides, this method's mean error, and its root-mean-square error in a change, were: density 1% low and 5% (45 cases); Young's modulus 18% low and 21% (29 cases); index 1% high and 3% (34 cases); dielectric constant κ 3% low and 37% (76 cases); Tauc gap 13% low and 23% (31 cases, and 1 with no value). Over amorphous materials of all sorts, they were 1% high and 2% for 50 bond lengths, and 1% high and 13% for 53 coordination numbers. No formation energy or thermal conductivity was compared.", "properties": {"density": {"bar": "met", "least_change_taken_as_resolved": "12%"}, "Young's modulus": {"bar": "missed, with an error in a change of 21% (23% among films), against a bar of 11% and 64% for predicting no change", "least_change_taken_as_resolved": "26%"}, "refractive index": {"bar": "missed, with an error in a change of 4.1% among films, against a bar of 3.5% and 19% for predicting no change", "least_change_taken_as_resolved": "7%"}, "dielectric constant κ": {"bar": "missed, with an error in a change of 37% (45% among films), against a bar of 15% and 90% for predicting no change", "least_change_taken_as_resolved": "57%"}, "Tauc gap": {"bar": "missed, with an error in a change of 23%, against a bar of 9% and 39% for predicting no change", "least_change_taken_as_resolved": "26%"}, "mean bond length": {"bar": "missed, with an error in a change of 2.7% among films, against a bar of 2% and 22% for predicting no change", "least_change_taken_as_resolved": "4%"}, "mean coordination number": {"bar": "missed, with an error in a change of 13% (15% among films), against a bar of 10% and 69% for predicting no change", "least_change_taken_as_resolved": "17%"}}}, "known_limit": "In the comparison with measurements, five of nine films with much La or Zr had a calculated κ of 1.6 to 1.8 times the measured one, though two of LaLuO₃ had a third too little. So a rise in κ that comes from adding either may not be real.", "density_g_per_cm3": {"mean": 8.072, "standard_error": 0.057, "cells": 6}, "youngs_modulus_gpa": {"mean": 109.05, "standard_error": 5.879, "cells": 6}, "refractive_index": {"mean": 2.267, "standard_error": 0.007, "cells": 4}, "static_dielectric_constant": {"mean": 22.831, "standard_error": 0.702, "cells": 4}, "tauc_gap_ev": {"mean": 3.623, "standard_error": 0.048, "cells": 4}, "mean_coordination": {"mean": 6.025, "standard_error": 0.052, "cells": 6}, "mean_bond_length_angstrom": {"mean": 2.285, "standard_error": 0.005, "cells": 6}, "formation_energy_ev_per_atom": {"mean": -3.1, "standard_error": 0.012, "cells": 6}, "reuss_lower_bound_on_youngs_modulus_gpa": 89.776, "neighbours": {"Hf": {"N": {"number": 2.086, "median_distance_angstrom": 2.109}, "O": {"number": 3.511, "median_distance_angstrom": 2.112}}, "La": {"N": {"number": 1.454, "median_distance_angstrom": 2.577}, "O": {"number": 5.186, "median_distance_angstrom": 2.473}}, "N": {"Hf": {"number": 2.71, "median_distance_angstrom": 2.109}, "La": {"number": 1.318, "median_distance_angstrom": 2.577}}, "O": {"Hf": {"number": 1.856, "median_distance_angstrom": 2.112}, "La": {"number": 1.913, "median_distance_angstrom": 2.473}}}, "spectrum": {"note": "Near and below the gap it includes the defect states that so fast a quench leaves.", "photon_energy_ev": [2.6, 3.1, 3.6, 4.1, 4.6, 5.1, 5.6, 6.1, 6.6], "epsilon_2": [0.0, 0.001, 0.051, 0.413, 1.481, 2.711, 3.598, 4.202, 4.782]}, "notes_on_the_results": {"remarks": ["HSE06's highest filled and lowest empty levels at Γ, which may be a defect's, lie 3.76, 3.29, 3.16, 3.29 eV apart in the cells. It puts the six levels on each side of the gap 0.83 eV further apart, on average, than r²SCAN does.", "Tauc's line is fitted to the cells' mean r²SCAN spectrum of independent electrons, raised by that much, where α is 30,000 to 200,000 cm⁻¹. α first reaches 10,000 cm⁻¹ at 3.75 eV and 100,000 cm⁻¹ at 4.50 eV.", "The cells' own indices are 2.277, 2.262, 2.250, 2.278, and those cells' mean density is 8.057 g/cm³."]}, "run_times": ["melt and quench on the learned potential PET-MAD-S 1.6 (with VASP's single points, to correct its pressure), 6 runs (100 to 103 atoms): 8,427 to 10,723 s each on 4 vCPUs (AMD EPYC, Intel Xeon).", "r²SCAN+rVV10 relaxation in VASP, 6 runs (100 to 103 atoms): 544 to 3,971 s each on 16 vCPUs (AMD EPYC, Intel Xeon).", "r²SCAN response to a field in VASP, 4 runs (100 to 103 atoms): 3,270 to 4,370 s each on 16 vCPUs (AMD EPYC).", "r²SCAN+rVV10 force constants in VASP, 4 runs (100 to 103 atoms): 1,036 to 1,336 s each on 16 vCPUs (AMD EPYC, Intel Xeon).", "r²SCAN+rVV10 elastic constants in VASP, 6 runs (100 to 103 atoms): 2,015 to 4,732 s each on 16 vCPUs (AMD EPYC, Intel Xeon).", "HSE06 levels in VASP, 4 runs (100 to 103 atoms): 394 to 566 s each on 16 vCPUs (AMD EPYC, Intel Xeon).", "r²SCAN optical spectrum in VASP, 4 runs (100 to 103 atoms): 792 to 1,797 s each on 16 vCPUs (AMD EPYC, Intel Xeon)."]}